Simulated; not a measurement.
{"formula": "BaMoO4", "space_group": "P2_1/m", "property": "point defect", "of": {"defect": "Co on Mo's site"}, "method": {"name": "DD-RSH-CAM supercell at one k-point, with the atoms held where r²SCAN left them after a search in PBEsol, and corrected for its size", "program": "VASP 6.6.1, with our DFT code for the band gap and the permittivities, and pydefect 0.10.1 for the correction", "known_error": "Only four levels of V to Ni in semiconductors were checked, which were 0.5 eV from measured ones on average and up to 1.2."}, "notes": ["Charges from +1 to −4 were calculated, in a supercell of 48 atoms whose images lie 9.5 Å apart. There, at one mean-value k-point, away from Γ, VASP relaxed 32 defect structures with PBEsol, and then, with r²SCAN, the best at each charge that the defect held. A relaxation stops, often at its first step in the second functional, once it is predicted to gain under 4 meV more in the first or 8 meV in the second, and that gain is counted. One that runs out of steps may have up to 50 meV left. The size correction (after Kumagai and Oba) uses a static permittivity of 7.8 to 12.2 by axis.", "VASP then ran DD-RSH-CAM on six of the defect's structures and on the perfect cell, with the atoms held. Those are the states that were stable in r²SCAN or might become so, with any other spin that lay lowest in PBEsol but that neither of the two could hold, and the hybrid hasn't tested any other charge. The valence-band top is the perfect cell's highest level, moved by r²SCAN's step from its k-point to the true top, and the gap of 7.6 eV is DD-RSH-CAM's by our DFT code. DD-RSH-CAM's share of exact exchange falls from 100% at short range to 30% at long range, which is the inverse of the crystal's electronic permittivity, and is half way between at 0.4 Å. Where a band edge is made of d levels whose shell isn't full, DD-RSH-CAM's gap can be far too wide: by 1 to 3 eV in the monoxides from MnO to NiO (Liu et al., 2020, J. Phys.: Condens. Matter 32, 015502). In our tests it is 0.7 eV too wide in TiO₂, whose shell is empty, and in LiCoO₂, whose cobalt has no moment, it is 6.5 eV where HSE06 gives 4.2.", "Only the nearest neighbours are listed, so longer bonds may be left out.", "The remaining notes are on the crystal's structure and ground state.", "In a wide-gap oxide of Ti, V, Nb, Ta, Mo or W, the gap in r²SCAN is typically 0 to 15% below the measured edge of absorption, by our tests."], "caution": "Some of these results are doubtful; see the notes after them.", "values": {"host_band_gap_eV": 7.56, "stable_charges": null, "transition_levels": [{"charges": "+1/0", "above_valence_band_eV": null, "below_conduction_band_eV": null}, {"charges": "0/-2", "above_valence_band_eV": null, "below_conduction_band_eV": null}, {"charges": "-2/-3", "above_valence_band_eV": null, "below_conduction_band_eV": null}, {"charges": "-3/-4", "above_valence_band_eV": null, "below_conduction_band_eV": null}]}, "structure": {"cell": {"a": 4.746, "b": 5.871, "c": 7.492, "beta": 98.77}, "sites": [["Ba", "2e", 0.1579, 0.25, 0.3157], ["Mo", "2e", 0.4341, 0.25, 0.789], ["O", "2e", 0.3615, 0.25, 0.012], ["O", "2e", 0.8044, 0.25, 0.7893], ["O", "4f", 0.3055, 0.0088, 0.6559]], "relaxed_in": "r²SCAN", "starting_structure": "a calculated one from the Alexandria database"}, "ground_state": {"method": "r²SCAN", "program": "our DFT code", "energy_above_hull_meV_per_atom": 55, "magnetic_order": "none"}, "notes_on_the_results": {"notes": ["At a charge of −1 it was run only without spin, between two states that have spin. So a lower state there may have been missed, and the level that skips it isn't settled.", "As the Fermi level rises through the gap, the defect's charge seems to go from +1 to 0, then −2, then −3, then −4. (+1/0) isn't settled, and came out 2.63 eV above the valence-band top and 4.93 eV below the conduction-band bottom. (0/−2) isn't settled, and came out 3.01 eV above the valence-band top and 4.55 eV below the conduction-band bottom. It takes more than one electron at once (negative U), and there the charge −1 lies 1.08 eV higher. (−2/−3) isn't settled, and came out 4.68 eV above the valence-band top and 2.88 eV below the conduction-band bottom. (−3/−4) isn't settled, and came out 6.35 eV above the valence-band top and 1.21 eV below the conduction-band bottom.", "Counting from the valence-band top, the study from r²SCAN's energies, in HSE06's gap of 5.6 eV, has (+1/0) at 1.24 eV; (0/−1) at 2.56 eV; (−1/−2) at 3.47 eV; (−2/−3) at 4.52 eV; (−3/−4) at 5.12 eV. That puts (+1/0) 4.36 eV, (0/−1) 3.04 eV, (−1/−2) 2.13 eV, (−2/−3) 1.08 eV and (−3/−4) 0.48 eV below HSE06's conduction-band bottom.", "At a charge of −3, with four unpaired electrons and 81% of the atoms' spin on one Co, it has 3 O at 1.74 to 1.79 Å, where Mo had 4 O at 1.76 to 1.79 Å (of which 1 O is now 3.12 Å away), and lies 0.5 Å off the site, and one O atom has moved 0.9 Å away from the defect's site. At a charge of −4, with three unpaired electrons and 93% of the atoms' spin on one Co, it has 3 O at 1.82 to 1.91 Å, where Mo had 4 O at 1.76 to 1.79 Å (of which 1 O is now 3.12 Å away), and lies 0.5 Å off the site, and 2 O atoms have moved 1.1 Å off their sites. At a charge of −2, with five unpaired electrons and 68% of the atoms' spin on one Co, it has 4 O at 1.76 to 1.82 Å, where Mo had 4 O at 1.76 to 1.79 Å. At a charge of 0, with one unpaired electron and 45% of the atoms' spin on one Co, it has 4 O at 1.63 to 1.67 Å, where Mo had 4 O at 1.76 to 1.79 Å. At a charge of +1, with two unpaired electrons and 53% of the atoms' spin on one Co, it has 4 O at 1.61 to 1.65 Å, where Mo had 4 O at 1.76 to 1.79 Å.", "At a charge of +1, DD-RSH-CAM leaves a force of 7.7 eV/Å, net of any in the perfect cell, on an atom, so that state might gain up to some tenths of an eV by relaxing.", "At a charge of −1 and −3 at least one starting structure didn't settle, or rearranged the whole cell, and is left out. Where Co has a partly filled d or f shell, its levels are less sure, since its structures and spins come from semilocal functionals, and a hybrid too can misplace such a shell. At a charge of +1 and 0 the host's own atoms have taken moments in the hybrid, which the runs without spin lack. That can make it far too stable, so these levels and energies can't be trusted.", "In r²SCAN another spin lay about as low at a charge of 0 and −1. The hybrid may not have been run with that spin, so such a charge may be more stable than it seems here.", "The remaining notes are on the crystal's structure and ground state.", "The crystal lies 55 meV per atom above another structure of this formula, a measured one (COD 2300459) in space group I4_1/a."]}, "run_times": {"this_property": ["Our DFT code, r²SCAN DFPT permittivity and Born charges with their ground state (12 atoms, 40 k-points, further k-points of its own for the field's response): 9 s on 16 vCPUs (AMD EPYC).", "Our DFT code, RPA@r²SCAN dielectric matrix at one q-point with its ground state (12 atoms, 2 k-points, 861 empty bands, 150 eV screening cutoff): 16 s on 16 vCPUs (Intel Xeon).", "Our DFT code, DD-RSH-CAM single point (12 atoms, 30 k-points): 73 s on 16 vCPUs (Intel Xeon).", "Our DFT code, DD-RSH-CAM's screened stand-in single point with band energies (12 atoms, 30 k-points, bands at 9 k-points): 87 s on 16 vCPUs (Intel Xeon).", "Our DFT code, r²SCAN single point (12 atoms, 40 k-points): 5 s on 4 vCPUs (AMD EPYC).", "Our DFT code, HSE06 single point with band energies (12 atoms, 30 k-points, bands at 9 k-points): 47 s on 16 vCPUs (AMD EPYC).", "Our DFT code, r²SCAN single point with band energies (12 atoms, 90 k-points, bands at 4 k-points): 6 s on 4 vCPUs (AMD EPYC).", "Our DFT code, r²SCAN DFPT Γ-point phonons, permittivity and Born charges with their ground state (12 atoms, 40 k-points, further k-points of its own for the field's response): 26 s on 16 vCPUs (Intel Xeon).", "pydefect, finite-size charge corrections, 41 runs: 2 to 3 s each on 4 vCPUs, summing to 98 s.", "Its runs, timed or not, include those on the perfect crystal, and the semilocal search for the defect's structures."]}}